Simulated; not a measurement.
{"formula": "GaTe", "space_group": "R3m", "property": "spin–orbit splittings at the band edges", "method": {"name": "r²SCAN with spin–orbit coupling", "program": "dft", "known_error": "In our tests on 11 semiconductors with no atom heavier than tellurium, r²SCAN's split-off energies were typically 5% under the measured ones (in Carrier and Wei, arXiv:cond-mat/0403409), while its gaps are usually too narrow, and its spin splittings have had only one test against measurement (Sakano et al., arXiv:1205.3005)."}, "notes": ["The bands, and so the gap, were made self-consistent with spin–orbit coupling, with no atom moved.", "Coordinates of k are in the reciprocal axes of the conventional cell.", "The remaining notes are on the crystal's structure and ground state.", "Without spin–orbit coupling, a narrow gap in r²SCAN+rVV10 of a compound of Sb, Te, Hg or Tl can be too wide as well as too narrow."], "structure": {"cell": {"a": 4.071, "c": 25.381}, "sites": [["Ga", "3a", 0, 0, 0], ["Ga", "3a", 0, 0, 0.0956], ["Te", "3a", 0, 0, 0.2839], ["Te", "3a", 0, 0, 0.4785]], "relaxed_in": "r²SCAN+rVV10", "starting_structure": "a calculated one from the Alexandria database"}, "values": {"r²SCAN_gap_without_the_coupling_eV": 0.64, "r²SCAN_gap_with_the_coupling_eV": 0.54, "valence_top_at": "zone-boundary point k = (0, 0, 1.5)", "conduction_bottom_at": "near k = (0.01, 0.49, 1)", "valence_spin_splitting_meV": 0, "valence_spin_splitting_coefficient_α_eV_Å": 0.09, "conduction_spin_splitting_meV": 23, "conduction_spin_splitting_coefficient_α_eV_Å": 0.73}, "measured": ["Measured on GaTe (layered, C2/m): band gap 1.66 eV (300 K).", "Measured on GaTe (layered, C2/m): band gap 1.8 eV (0 K)."], "ground_state": {"method": "r²SCAN+rVV10", "program": "dft", "energy_above_hull_meV_per_atom": 0, "magnetic_order": "none"}, "notes_on_the_results": {"notes": ["Without the coupling, neither edge is a threefold level that lies clear of the other bands, so no split-off energy is given.", "Spins at the valence edge: the band's two branches lie within 1 meV of each other. Near the zone-boundary point k = (0, 0, 1.5) they part by 2αk, with a linear coefficient α of 0.09 eV Å across [0 0 1] and next to nothing along it. The spins circle round the point at right angles to k, in Rashba's pattern. Their component along any one axis makes up at most 50% of their squared length, with each direction of k weighted by its splitting squared. By the same measure, Rashba's pattern makes up 100%.", "Spins at the conduction edge: the band's two branches lie 23 meV apart. The edge lies 0.016 Å⁻¹ from the zone-boundary point k = (0, 0.5, 1), where time reversal makes them meet, and 5.9 meV lower than the band there. Near that point they part by 2αk, with a linear coefficient α of 0.73 eV Å along [1 0 0] and next to nothing across it. The spins keep mostly to one axis, along [1 2 1]. Their component along it makes up 100% of their squared length, with each direction of k weighted by its splitting squared. By the same measure, Rashba's pattern makes up 53%. The points that are equivalent to it, or nearly, have other axes, and over them all the share is 91%."]}, "run_times": {"this_property": ["r²SCAN single point, 2 runs (4 atoms): 5 s (100 k-points) and 8 s (392 k-points) on 4 vCPUs (AMD EPYC).", "r²SCAN single point with band energies, 2 runs (4 atoms, 242 k-points): 11 s (bands at 38 k-points) and 16 s (bands at 150 k-points) on 4 vCPUs (AMD EPYC).", "r²SCAN+SOC single point with band energies (4 atoms, 196 k-points, with a search for the band edges over many further k-points): 11 s on 16 vCPUs (AMD EPYC).", "Together these used 5.6 vCPU-minutes."]}}